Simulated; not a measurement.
{"formula": "CaZn2(PO4)2", "space_group": "P-1", "property": "lattice thermal conductivity", "of": {"temperature_K": 600}, "method": {"name": "the phonons' Boltzmann equation with three-phonon, four-phonon and isotope scattering, and wave-like tunnelling between branches, on forces from r²SCAN", "program": "The DFT code, phono3py 4.13 and FourPhonon 1.3, with our own scripts for the force constants", "known_error": "In our test of r²SCAN near 300 K on 7 crystals with such strongly damped phonons, it was typically a factor of 1.4 from the measured value, and mostly too low."}, "notes": ["The crystal is taken as perfectly ordered, and any mixing of its elements on one kind of site, as in a solid solution, would usually lower the conductivity, and greatly if their masses differ widely.", "The conductivity is a mean over directions, for the perfect lattice as it is at 0 K, whether or not that survives to this temperature.", "The force constants were fitted to the forces in 142 randomly displaced supercells, with Born charges found by perturbation theory with r²SCAN.", "The strongest bonds set the cubic forces' share, which says little of a loosely held atom.", "The carriers' medians are weighted by the heat that each mode carries, and that of the free path needn't be the product of the other two. These medians follow whichever modes still carry the heat, so more scattering can raise them.", "Branches are counted from the lowest at each wavevector.", "The phonons' mesh has 225 wavevectors, and a listed mode's share of the heat is that of all its equivalent wavevectors together. The modes nearest Γ also stand for the longer waves that the mesh misses, so their shares, and those of the lowest frequencies, depend on the mesh. The four-phonon rates are sampled at random, so the lifetime and share of a mode that is scattered mostly that way can be far off.", "Tunnelling between branches is in the conductivity, and is left out of the shares of the heat and of the medians.", "The grains' walls are taken to scatter every phonon. The values by axis within one grain have the bulk crystal's tunnelling.", "An element's sites are numbered in the order in which the structure lists them.", "Wavevectors q are in the reciprocal axes of the conventional cell.", "The remaining notes are on the crystal's structure and ground state.", "The gap in r²SCAN is typically 20 to 30% too narrow, by our tests."], "caution": "Some of these results are doubtful; see the notes after them.", "structure": {"cell": {"a": 4.963, "b": 8.411, "c": 8.955, "alpha": 113.74, "beta": 102.32, "gamma": 94.29}, "sites": [["Ca", "2i", 0.2236, 0.2319, 0.0552], ["Zn", "2i", 0.1631, 0.4213, 0.7156], ["Zn", "2i", 0.3795, 0.11, 0.4134], ["P", "2i", 0.1101, 0.7802, 0.6932], ["P", "2i", 0.3144, 0.7071, 0.1785], ["O", "2i", -0.0073, 0.6697, 0.1471], ["O", "2i", 0.0094, 0.3857, 0.293], ["O", "2i", 0.0405, 0.9395, 0.8299], ["O", "2i", 0.0588, 0.2259, 0.4792], ["O", "2i", 0.3793, 0.7539, 0.0425], ["O", "2i", 0.4243, 0.7876, 0.7025], ["O", "2i", 0.4352, 0.8674, 0.3556], ["O", "2i", 0.4365, 0.5495, 0.1948]], "relaxed_in": "r²SCAN", "starting_structure": "a calculated one from the Materials Project"}, "values": {"conductivity_W_per_m_K": 1.3, "conductivity_by_axis_W_per_m_K": {"a": 1.5, "b": 1.2, "c": 1.3}, "principal_conductivities_W_per_m_K": [1.1, 1.3, 1.5], "isotopically_pure_conductivity_W_per_m_K": 1.3, "conductivity_in_100_nm_grains_W_per_m_K": 1.2, "conductivity_by_axis_within_one_100_nm_grain_W_per_m_K": {"a": 1.3, "b": 1.1, "c": 1.2}, "frequency_below_which_heat_is_carried_in_100_nm_grains_cm-1": {"50%": 49, "90%": 190}, "percent_of_heat_by_the_lowest_three_branches_in_100_nm_grains": 75, "lattice_thermal_diffusivity_mm2_per_s": 0.46, "isochoric_heat_capacity_MJ_per_m3_K": 2.87, "heat_carriers": {"median_free_path_nm": 14, "median_speed_km_per_s": 2.8, "median_lifetime_ps": 3.6, "percent_of_heat_capacity_that_carries_half_the_heat": 0.33}, "frequency_below_which_heat_is_carried_cm-1": {"50%": 45, "90%": 161}, "percent_of_heat_by_frequency_cm-1": {"0 to 50": 58, "50 to 100": 25, "100 to 150": 5, "150 to 200": 3, "200 to 250": 2, "250 to 300": 1, "over 300": 4}, "percent_of_heat_by_branch": {"1": 30, "2": 27, "3": 21, "4": 2, "5": 1, "6": 1, "7 to 78": 17}, "modes_that_carry_the_most_heat": [{"branch": 3, "at": "q = (1/9, 0, 0)", "equivalent_wavevectors": 2, "frequency_cm-1": 43, "speed_km_per_s": 5.5, "lifetime_ps": 7.0, "percent_of_heat": 5.4}, {"branch": 2, "at": "q = (1/9, 0, 0)", "equivalent_wavevectors": 2, "frequency_cm-1": 28, "speed_km_per_s": 3.6, "lifetime_ps": 9.5, "percent_of_heat": 3.2}, {"branch": 3, "at": "q = (1/9, 0, −1/5)", "equivalent_wavevectors": 2, "frequency_cm-1": 54, "speed_km_per_s": 5.1, "lifetime_ps": 4.2, "percent_of_heat": 2.9}, {"branch": 1, "at": "q = (0, 1/5, 0)", "equivalent_wavevectors": 2, "frequency_cm-1": 22, "speed_km_per_s": 2.5, "lifetime_ps": 15, "percent_of_heat": 2.6}, {"branch": 3, "at": "q = (0, 1/5, −1/5)", "equivalent_wavevectors": 2, "frequency_cm-1": 49, "speed_km_per_s": 5.0, "lifetime_ps": 3.6, "percent_of_heat": 2.5}, {"branch": 2, "at": "q = (0, 1/5, −1/5)", "equivalent_wavevectors": 2, "frequency_cm-1": 32, "speed_km_per_s": 3.4, "lifetime_ps": 7.3, "percent_of_heat": 2.5}, {"branch": 1, "at": "q = (1/9, 0, −1/5)", "equivalent_wavevectors": 2, "frequency_cm-1": 28, "speed_km_per_s": 3.1, "lifetime_ps": 9.9, "percent_of_heat": 2.5}, {"branch": 1, "at": "q = (0, 0, 1/5)", "equivalent_wavevectors": 2, "frequency_cm-1": 23, "speed_km_per_s": 3.1, "lifetime_ps": 9.4, "percent_of_heat": 2.5}], "heat_capacity_weighted_anharmonic_linewidth_percent_of_frequency": 8.0, "that_linewidth_without_four_phonon_scattering_percent": 5.1, "cubic_forces_at_classical_thermal_displacements_percent_of_harmonic": 20, "four_phonon_percent_of_heat_carrying_phonons_scattering": 31, "tunnelling_percent_of_conductivity": 43}, "ground_state": {"method": "r²SCAN", "program": "dft", "energy_above_hull_meV_per_atom": 0, "magnetic_order": "none"}, "notes_on_the_results": {"notes": ["The direction of the lowest principal value lies 22° from the normal to a and c.", "The conductivity would be 31% higher without four-phonon scattering, and unchanged in the relaxation-time approximation.", "Our own correction for the longest sound waves, which phono3py's mesh samples poorly, gives 12% of the conductivity.", "Tunnelling isn't calculated again for the mean values without four-phonon scattering, with one isotope of each element and in grains, but is held at 0.57 W/(m K).", "By the fitted force constants, the lowest optical mode at Γ is 68 cm⁻¹, with 70% of its kinetic energy on Zn (62% on Zn2) and 20% on O; and the lowest mode of the waves that double the cell, at q = (0, 1/2, 0), is 44 cm⁻¹, moving the atoms mostly along a, with 40% of its kinetic energy on Zn (21% on Zn1 and 18% on Zn2), 35% on O and 17% on P.", "At 600 K its phonons are strongly damped. Heat then also shifts their frequencies, which is left out, and can change the value by a third or more.", "A separate calculation of its harmonic spectrum, by frozen waves, found no imaginary mode at its own wavevectors."]}, "run_times": {"this_property": ["Drawing of randomly displaced supercells: 5 s on 4 vCPUs (Intel Xeon).", "r²SCAN single point, 144 runs: from 9 s (78 atoms, 4 k-points) to 41 s (130 atoms, 4 k-points) on 16 vCPUs (AMD EPYC), summing to 42 min.", "r²SCAN single point, 2 runs (130 atoms, 1 k-point): 23 to 24 s each on 4 vCPUs (AMD EPYC).", "r²SCAN DFPT permittivity and Born charges with their ground state (26 atoms, 40 k-points, further k-points of its own for the field's response): 35 s on 16 vCPUs (AMD EPYC).", "phono3py and FourPhonon, phonon Boltzmann transport with three-phonon scattering and randomly sampled four-phonon processes, after a fit of force constants to given forces (26 atoms, 225 three-phonon q-points): 25 min on 16 vCPUs (Intel Xeon).", "Together these used 18 vCPU-hours."]}}